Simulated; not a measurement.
{"formula": "Ca2Pb", "space_group": "Pnma", "property": "lattice thermal conductivity", "of": {"temperature_K": 600}, "method": {"name": "the phonons' Boltzmann equation with three-phonon, four-phonon and isotope scattering, and wave-like tunnelling between branches, on forces from r²SCAN", "program": "The DFT code, phono3py 4.13 and FourPhonon 1.3, with our own scripts for the force constants", "known_error": "In our test of r²SCAN near 300 K on 7 crystals with such strongly damped phonons, it was typically a factor of 1.4 from the measured value, and mostly too low."}, "notes": ["The conductivity is a mean over directions, for the perfect lattice as it is at 0 K, whether or not that survives to this temperature.", "The force constants were fitted to the forces in 118 randomly displaced supercells, with Born charges found by perturbation theory with r²SCAN.", "The strongest bonds set the cubic forces' share, which says little of a loosely held atom.", "The carriers' medians are weighted by the heat that each mode carries, and that of the free path needn't be the product of the other two. These medians follow whichever modes still carry the heat, so more scattering can raise them.", "Branches are counted from the lowest at each wavevector.", "The phonons' mesh has 637 wavevectors, and a listed mode's share of the heat is that of all its equivalent wavevectors together. The modes nearest Γ also stand for the longer waves that the mesh misses, so their shares, and those of the lowest frequencies, depend on the mesh.", "Tunnelling between branches is in the conductivity, and is left out of the shares of the heat and of the medians.", "An element's sites are numbered in the order in which the structure lists them.", "Wavevectors q are in the reciprocal axes of the conventional cell.", "The vibrations are calculated without spin–orbit coupling, which can shift them with such heavy atoms.", "The remaining notes are on the crystal's structure and ground state.", "The ground state's two gaps alone don't show whether spin–orbit coupling has inverted the bands.", "Without spin–orbit coupling, the gap in r²SCAN of a compound of Pb, Bi or Po can be far wider than the real one, as it is in PbTe and Bi₂Te₃.", "With spin–orbit coupling a gap in r²SCAN is usually too narrow, unless the bands are inverted, so it needn't be nearer the real one than the gap without."], "caution": "Some of these results are doubtful; see the notes after them.", "values": {"conductivity_W_per_m_K": 0.67, "conductivity_by_axis_W_per_m_K": {"a": 0.57, "b": 0.79, "c": 0.64}, "isotopically_pure_conductivity_W_per_m_K": 0.67, "conductivity_in_100_nm_grains_W_per_m_K": 0.57, "conductivity_by_axis_within_one_100_nm_grain_W_per_m_K": {"a": 0.51, "b": 0.66, "c": 0.53}, "frequency_below_which_heat_is_carried_in_100_nm_grains_cm-1": {"50%": 32, "90%": 123}, "percent_of_heat_by_the_lowest_three_branches_in_100_nm_grains": 68, "lattice_thermal_diffusivity_mm2_per_s": 0.53, "isochoric_heat_capacity_MJ_per_m3_K": 1.26, "heat_carriers": {"median_free_path_nm": 11, "median_speed_km_per_s": 1.7, "median_lifetime_ps": 6.4, "percent_of_heat_capacity_that_carries_half_the_heat": 0.89}, "frequency_below_which_heat_is_carried_cm-1": {"50%": 28, "90%": 104}, "percent_of_heat_by_frequency_cm-1": {"0 to 20": 28, "20 to 40": 40, "40 to 60": 15, "60 to 80": 6, "80 to 100": 1, "100 to 120": 2, "120 to 140": 2, "140 to 160": 1, "over 160": 5}, "percent_of_heat_by_branch": {"1": 24, "2": 21, "3": 29, "4": 3, "5": 3, "6": 2, "7 to 36": 18}, "modes_that_carry_the_most_heat": [{"branch": 3, "at": "q = (0, 1/13, 0)", "equivalent_wavevectors": 2, "frequency_cm-1": 17, "speed_km_per_s": 3.4, "lifetime_ps": 38, "percent_of_heat": 4.5}, {"branch": 3, "at": "q = (0, 0, 1/7)", "equivalent_wavevectors": 2, "frequency_cm-1": 17, "speed_km_per_s": 3.4, "lifetime_ps": 35, "percent_of_heat": 4.1}, {"branch": 3, "at": "q = (0, 1/13, 1/7)", "equivalent_wavevectors": 4, "frequency_cm-1": 25, "speed_km_per_s": 3.3, "lifetime_ps": 14, "percent_of_heat": 2.9}, {"branch": 3, "at": "q = (1/7, 1/13, 1/7)", "equivalent_wavevectors": 8, "frequency_cm-1": 31, "speed_km_per_s": 3.0, "lifetime_ps": 7.9, "percent_of_heat": 2.6}, {"branch": 3, "at": "q = (1/7, 0, 1/7)", "equivalent_wavevectors": 4, "frequency_cm-1": 24, "speed_km_per_s": 2.9, "lifetime_ps": 15, "percent_of_heat": 2.6}, {"branch": 3, "at": "q = (1/7, 1/13, 0)", "equivalent_wavevectors": 4, "frequency_cm-1": 27, "speed_km_per_s": 3.3, "lifetime_ps": 8.8, "percent_of_heat": 1.9}, {"branch": 1, "at": "q = (0, 1/13, 1/7)", "equivalent_wavevectors": 4, "frequency_cm-1": 13, "speed_km_per_s": 1.8, "lifetime_ps": 30, "percent_of_heat": 1.8}, {"branch": 2, "at": "q = (1/7, 1/13, 1/7)", "equivalent_wavevectors": 8, "frequency_cm-1": 18, "speed_km_per_s": 1.9, "lifetime_ps": 13, "percent_of_heat": 1.6}], "heat_capacity_weighted_anharmonic_linewidth_percent_of_frequency": 5.9, "cubic_forces_at_classical_thermal_displacements_percent_of_harmonic": 27, "four_phonon_percent_of_heat_carrying_phonons_scattering": 13, "tunnelling_percent_of_conductivity": 19}, "structure": {"cell": {"a": 7.991, "b": 5.111, "c": 9.581}, "sites": [["Ca", "4c", 0.021, 0.25, 0.184], ["Ca", "4c", 0.1575, 0.25, 0.5717], ["Pb", "4c", 0.2507, 0.25, 0.8928]], "relaxed_in": "r²SCAN", "starting_structure": "a calculated one from the Materials Project"}, "ground_state": {"method": "r²SCAN", "program": "dft", "energy_above_hull_meV_per_atom": 0, "magnetic_order": "none"}, "notes_on_the_results": {"notes": ["The conductivity would be 12% higher without four-phonon scattering, and unchanged in the relaxation-time approximation.", "Our own correction for the longest sound waves, which phono3py's mesh samples poorly, gives 11% of the conductivity.", "The grains' walls are taken to scatter every phonon. The conductivity in grains includes 0.13 W/(m K) of tunnelling, which was calculated again with the walls' scattering added to the modes' widths. The values by axis within one grain include tunnelling.", "Tunnelling isn't calculated again for the mean values without four-phonon scattering and with one isotope of each element, but is held at 0.13 W/(m K).", "By the fitted force constants, the lowest optical mode at Γ is 46 cm⁻¹, moving the atoms mostly along b, with 89% of its kinetic energy on Pb and 11% on Ca; and the lowest mode of the waves that double the cell, at q = (1/2, 0, 0), is 30 cm⁻¹, with 79% of its kinetic energy on Pb and 21% on Ca (13% on Ca2). Under 40 cm⁻¹ the fit can be off by tens of cm⁻¹, and can hide a weak instability. A mode can be low because its atoms are heavy, so these shares needn't show which atom is held most loosely.", "At 600 K its phonons are strongly damped. Heat then also shifts their frequencies, which is left out, and can change the value by a third or more.", "A separate calculation of its harmonic spectrum, by frozen waves, found no imaginary mode at its own wavevectors."]}, "run_times": {"this_property": ["Drawing of randomly displaced supercells: 1 s on 4 vCPUs (AMD EPYC).", "r²SCAN single point, 122 runs: from 17 s (36 atoms, 18 k-points) to 2.7 min (60 atoms, 40 k-points) on 16 vCPUs, summing to 81 min.", "r²SCAN DFPT permittivity and Born charges with their ground state (12 atoms, 108 k-points, further k-points of its own for the field's response): 94 s on 16 vCPUs (AMD EPYC).", "phono3py and FourPhonon, phonon Boltzmann transport with three-phonon scattering and randomly sampled four-phonon processes, after a fit of force constants to given forces (12 atoms, 637 three-phonon q-points): 3.2 min on 16 vCPUs (AMD EPYC).", "Together these used 23 vCPU-hours."]}}